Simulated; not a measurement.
{"step": "N–H + H on an anion → bare N + H₂, in a cell of charge +1", "site": "a dangling bond on N, backed by two Si", "place": "4.6 Å into the amorphous Si₂N₂O from interface 1, Si(001) under Si₂N₂O", "stack": "Si₂N₂O on Si(001)", "series": ["the step X–H + H on an anion → bare X + H₂, in a cell of charge +1 (X is the site's own atom), at the dangling bonds in a stack of Si₂N₂O on Si(001)"], "model": "The clean cell has 244 atoms and is 11.5 × 11.5 Å in the plane. It repeats 18 Å of Si and 10 Å of amorphous Si₂N₂O, with no vacuum. In the plane the Si has r²SCAN's lattice constant (a = 5.444 Å). The film is one small, fully bonded network of about 2.9 g/cm³, which stands in for the glass. The channel's atoms with one, two and three bonds to O or N number 2, 6 and 1 at interface 1, and 2, 6 and 1 at interface 2. The cell is one of 48 networks that were annealed by switching bonds under a model of springs, with eight H atoms on chosen sorts of site. The learned potential PET-MAD relaxed the lowest, and r²SCAN chose among eight for a low energy, a clean gap, a small field in the channel and a usual density. The first choice broke bonds as it aged, and this is a later one. The cell was aged until 47 anneals and pushes with PET-MAD proposed nothing that r²SCAN put 0.01 eV lower. r²SCAN then relaxed its atoms and its period. A real interface has many local structures, and this is only one.", "method": "Plane-wave PAW DFT in our DFT code, with waves that fade out about a cutoff of 510 eV and end at 561, the one k-point (¼, ¼, ¼) and 0.01 eV of Gaussian smearing. A model of springs sketched routes for this step, with its possible partners and the sides from which they meet. A learned potential followed those, and proposed 2 routes. The meta-GGA r²SCAN took a single point at each one's top, and relaxed the ends of each, with all atoms free in a fixed lattice. It ran a climbing-image nudged elastic band of five inner images on 1 of them. The values in the screened hybrid HSE06 and the double range-separated hybrid HISS are single points on r²SCAN's structures. A charge's periodic images are removed by this study's own solution of Komsa and Pasquarello's model for layered dielectrics. A band edge is the bulk's in the same functional, lined up by the potential in its layer. Every functional's start, top and end were solved with a search for lower electronic states. This is one step at one site of one model, and another mechanism can be lower. The energies have no vibrations, tunnelling or temperature.", "known_errors": "Against 10 measured activation energies of H₂'s reaction with dangling bonds and of the H's loss, with zero-point terms, HSE06 was 0.35 eV off on average (16% of their size). That missed our marks, but beat predicting no change between like cases. The others' mean misses were: HISS 0.36 eV (17%), r²SCAN 0.39 eV (18%). At the Si and Ge of a channel, its barriers counted from H₂ in the gas were on average 0.33 eV too low (21%), and its energies to free an H atom 0.48 eV too high (18%). Some of the measured barriers count from H₂ dissolved in the oxide, which could move that first error by 0.1 eV (6%) either way. Those are all in Si, SiGe, SiC or SiO₂, and no other material's, passivant's or step's energy was checked. In 162 cases drawn at random, a wider search from another seed found a top over 0.1 eV lower in r²SCAN for 11, by up to 1.05 eV (65% of its barrier). In 124 cases, VASP's r²SCAN barrier on the same structures differed by 0.01 eV on average (0.9%).", "notes": ["The hybrids' values are single points on r²SCAN's path.", "In HSE06, HISS and r²SCAN the top has a hole in the stack's own bands, or on atoms further from the site. Its energy then may depend on this thin cell, so no barrier or reaction energy uses it.", "In HSE06, HISS and r²SCAN the end has two holes in the stack's own bands, or on atoms further from the site. Its energy then may depend on this thin cell, so no barrier or reaction energy uses it."], "conventions": "The reaction energy is the end's less the start's. Each is this route's own local minimum, with the reactants or the products side by side, and their lowest form can lie well under it. Atoms keep their numbers in the clean stack, but for added ones and the site's own H, which follow those, and z runs across the layers. Each near atom is given in one periodic image, so a bond may cross the cell's edge. An IAO charge is an atom's charge in our DFT code's intrinsic atomic orbitals. This thin cell's gap is wider than the bulk's, so it can hold a carrier on atoms that it would leave in a thick layer.", "bonds_in_r²SCAN": {"broken": ["N169–H245", "O234–H246"], "formed": ["H245–H246"]}, "paths": {"r²SCAN": {"note": "These energies are of the electronic state that the band followed. With the atoms unmoved, the search for lower states lowered the top by 0.81 eV. Only the start, top and end were searched.", "distance_along_it_angstrom": [0.0, 0.61, 1.25, 1.98, 2.58, 3.31, 4.0], "uncorrected_energy_eV": [0.0], "lengths_angstrom": {"N169–H245": [1.02, 1.02, 1.03, 1.05, 1.52, 2.04, 2.18], "O234–H246": [0.97, 0.97, 1.68, 2.44, 2.51, 2.44, 2.7], "H245–H246": [2.66, 2.21, 1.95, 1.58, 0.82, 0.75, 0.75]}}}, "hydrogen's_vibrations_in_r²SCAN": {"moving_atoms_with_all_others_held": ["H245", "H246"], "harmonic_modes_per_cm": {"start": [322, 488, 1044, 1202, 3310, 3603], "top": ["763i", 352, 448, 460, 1203, 3165], "end": [291, 456, 536, 659, 804, 4302]}, "zero_point_energy_to_add_eV": {"barrier": {"H": -0.269, "D": -0.19}, "reverse_barrier": {"H": -0.088, "D": -0.062}, "reaction_energy": {"H": -0.181, "D": -0.128}}}, "electrons_in_HSE06": {"gap of Si, eV": 1.13, "start": {"iao_charges": {"H245": 0.3, "H246": 0.43, "N169": -1.04, "O234": -0.73}}, "top": {"iao_charges": {"H245": 0.29, "H246": -0.03, "N169": -1.02, "O234": -0.88}, "hirshfeld_spins": {"H246": 0.55, "O234": 0.14}}, "end": {"iao_charges": {"H245": 0.03, "H246": -0.04, "N169": -1.19, "O234": -0.92}}}, "ends_in_r²SCAN": {"start": [{"atom": "H245", "bonds_angstrom": {"N169": 1.022}}, {"atom": "H246", "bonds_angstrom": {"O234": 0.968}}, {"atom": "N169", "bonds_angstrom": {"H245": 1.022, "Si206": 1.747, "Si183": 1.753}, "bond_angles_degrees": [103.6, 105.1, 145.7]}, {"atom": "O234", "bonds_angstrom": {"H246": 0.968, "Si208": 1.751, "Si204": 1.766}, "bond_angles_degrees": [110.6, 115.6, 126.3]}], "end": [{"atom": "H245", "bonds_angstrom": {"H246": 0.746}}, {"atom": "H246", "bonds_angstrom": {"H245": 0.746}}, {"atom": "N169", "bonds_angstrom": {"Si206": 1.636, "Si183": 1.64}, "bond_angles_degrees": [155.8]}, {"atom": "O234", "bonds_angstrom": {"Si208": 1.617, "Si204": 1.636}, "bond_angles_degrees": [126.0]}]}, "near_atoms_in_r²SCAN_angstrom": {"start": {"H246": [0.23, -0.59, 0.33], "O234": [0.88, -1.27, 0.57], "H172": [-0.6, 1.99, -0.02], "H245": [0.97, 0.76, -1.85], "O232": [-2.15, 0.82, 0.57], "Si198": [-2.12, -0.51, 1.53], "Si208": [2.22, -0.71, 1.55], "N125": [-0.26, -2.02, -1.65], "Si204": [0.92, -2.55, -0.64], "O226": [2.5, 0.75, 1.0], "O225": [-0.86, -0.46, 2.5], "N169": [1.5, 0.08, -2.4], "N171": [-0.24, 2.89, -0.34], "N162": [-2.43, -1.68, 0.28], "Si206": [0.27, -0.97, -3.06], "O240": [1.66, -0.8, 3.03], "O230": [2.34, -2.38, -1.35], "N151": [-3.04, 0.81, -2.16], "N121": [-0.91, 0.16, -3.71], "O244": [3.23, -1.85, 1.07], "O241": [0.96, -3.95, 0.11], "Si183": [3.06, 0.84, -2.67], "N122": [0.4, 2.68, -3.16], "O231": [0.64, -1.98, -4.29], "N131": [3.6, 0.31, -4.2]}, "top, those over 0.1 Å from the start": {"H246": [0.0, 0.0, 0.0], "O234": [0.82, -1.34, 0.62], "H172": [-0.26, 1.92, -0.07], "H245": [1.1, 0.4, -1.55], "O232": [-2.26, 0.89, 0.64], "Si208": [2.1, -0.75, 1.47], "O225": [-0.92, -0.43, 2.58]}, "end, those over 0.1 Å from the start": {"H246": [-0.61, 0.43, -0.7], "O234": [0.81, -1.42, 0.66], "H172": [-0.02, 2.0, -0.11], "H245": [0.06, 0.43, -1.03], "O232": [-2.3, 0.91, 0.69], "Si208": [2.06, -0.75, 1.43], "N125": [-0.24, -2.14, -1.71], "Si204": [0.89, -2.51, -0.55], "O225": [-0.93, -0.41, 2.59], "N169": [1.58, -0.05, -2.52], "N171": [-0.16, 2.96, -0.34], "O244": [3.32, -1.73, 1.09], "N131": [3.64, 0.45, -4.25]}}, "run_times": ["r²SCAN relaxation in our DFT code (244 atoms): 43 s on 16 vCPUs (AMD EPYC).", "r²SCAN single point with a search for lower states in our DFT code (244 atoms): 87 s on 16 vCPUs (AMD EPYC).", "sketches of the reaction's routes from a model of springs: 4 s on 2 vCPUs (AMD EPYC).", "searches for saddles and their ends with a learned potential, and not DFT (245 atoms): 88 s on one shared H100.", "r²SCAN single point in our DFT code, 2 runs (245 atoms): 63 to 83 s each on 16 vCPUs (Intel Xeon, Intel Xeon 6975P-C).", "r²SCAN relaxation of a reaction's end in our DFT code, 4 runs (245 atoms): 143 to 717 s each on 16 vCPUs (AMD EPYC 9R45, Intel Xeon, Intel Xeon 6975P-C).", "r²SCAN elastic band in our DFT code (245 atoms): 80 s on one H100.", "r²SCAN single point with a search for lower states in our DFT code, 4 runs (243 to 245 atoms): 11 to 23 s each on one H100.", "r²SCAN relaxation of a reaction's end in our DFT code (243 atoms): 17 s on one H100.", "HSE06 single point with a search for lower states in our DFT code, 5 runs (243 to 245 atoms): 29 to 40 s each on one H100.", "HISS single point with a search for lower states in our DFT code, 5 runs (243 to 245 atoms): 45 to 55 s each on one H100.", "r²SCAN displacements of hydrogen in our DFT code, 3 runs (245 atoms): 349 to 714 s each on 16 vCPUs (AMD EPYC 9R45, Intel Xeon, Intel Xeon 6975P-C)."]}